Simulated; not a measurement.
{"formula": "CuGaAl4Se8", "space_group": "P-42m", "property": "spin–orbit splittings at the band edges", "method": {"name": "r²SCAN with spin–orbit coupling", "program": "dft", "known_error": "In our tests on 11 semiconductors with no atom heavier than tellurium, r²SCAN's split-off energies were typically 5% under the measured ones (in Carrier and Wei, arXiv:cond-mat/0403409), while its gaps are usually too narrow, and its spin splittings have had only one test against measurement (Sakano et al., arXiv:1205.3005)."}, "notes": ["The bands, and so the gap, were made self-consistent with spin–orbit coupling, with no atom moved.", "The remaining notes are on the crystal's structure and ground state.", "r²SCAN puts Cu's and Ag's filled d levels too high, so such a compound's gap is typically 0.6 to 1.1 eV too narrow, and can close."], "values": {"r²SCAN_gap_without_the_coupling_eV": 1.29, "r²SCAN_gap_with_the_coupling_eV": 1.28, "valence_top_at": "A", "conduction_bottom_at": "Γ", "valence_spin_splitting_meV": 0, "valence_spin_splitting_coefficient_α_eV_Å": "under 0.05", "conduction_spin_splitting_meV": 0, "conduction_spin_splitting_coefficient_α_eV_Å": 0.06}, "structure": {"cell": {"a": 5.458, "c": 11.204}, "sites": [["Cu", "1a", 0, 0, 0], ["Ga", "1b", 0.5, 0.5, 0.5], ["Al", "4m", 0, 0.5, 0.246], ["Se", "4n", 0.2366, 0.2366, 0.382], ["Se", "4n", 0.2573, 0.2573, 0.876]], "relaxed_in": "r²SCAN", "starting_structure": "a calculated one, made by putting other elements into a structure from the Materials Project or the Crystallography Open Database and relaxing it with the learned potential PET-OMat"}, "ground_state": {"method": "r²SCAN", "program": "dft", "energy_above_hull_meV_per_atom": 9, "magnetic_order": "none"}, "notes_on_the_results": {"notes": ["Without the coupling, neither edge is a threefold level that lies clear of the other bands, so no split-off energy is given.", "Spins at the valence edge: the band's two branches lie within 1 meV of each other. Near A they have no splitting that is linear in k, or one with a coefficient under 0.05 eV Å. The fit gives about 0.007, which is too small to be resolved here.", "Spins at the conduction edge: the band's two branches lie within 1 meV of each other. Near Γ they part by 2αk, with a linear coefficient α of 0.06 eV Å across [0 0 1] and next to nothing along it. The spins turn the opposite way to k as k goes round the point, in Dresselhaus's pattern. Their component along any one axis makes up at most 50% of their squared length, with each direction of k weighted by its splitting squared. Rashba's pattern makes up 0% of the spins' squared length, with the same weights."]}, "run_times": {"this_property": ["r²SCAN+SOC single point with band energies (14 atoms, 32 k-points, with a search for the band edges over many further k-points): 68 s on 16 vCPUs (AMD EPYC)."]}}